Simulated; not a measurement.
{"material": "amorphous SiO₂/largely crystalline HfO₂ with an oxide layer of 50% Dy and 50% In, at 3.6×10¹⁴ cations/cm²", "family": "thinner and thicker dipole layers between amorphous silica and largely crystalline hafnia", "design": {"dopant": "Dy", "codopant": "In", "share": 50, "cations": 4}, "added_cations_1e14_per_cm2": {"Dy": 1.81, "In": 1.81}, "method": "Learned potentials made this structure. NEP89 quenched the two films, and PET-MAD relaxed them, and then, with every mass set to 25 u, melted the middle of the stack at 5000 K, held it at 3200 K for 4.5 ps, cooled it to 1400 K in 9 ps and then to 100 K, and relaxed it. r²SCAN in our DFT code at 500 eV (PAW, Γ point, dipole correction) then relaxed it for up to 12 steps, towards 0.12 eV/Å. Atoms tagged 0 stayed where the potentials put them, and those tagged 2 moved as one body. The undoped stacks' and crystalline oxides' values were calculated beforehand in our DFT code, with the same PAW files. A threshold shift is the vacuum step of a blank, which is the same stack with a layer of HfO₂, less this stack's. The learned potential is poor for open 4f shells, so it melted Y in place of Dy, and only the DFT relaxation tells the two apart. There Dy is trivalent, with its 4f electrons held in the core, so their levels are left out of the gap. The blank's layer has as many cations as this one. What HSE06 adds to the blank is taken from a blank with eight. No cell was tested for whether bonds still join the silica to the hafnia.", "check_against_measurements": "At this dose the method failed its check. With La, Al and Y, mean shifts from the blank were 0.165 V off, where predicting no shift gives 0.166, though the three came out in the measured order. From the stack with no layer, which wasn't the check's zero, they were 0.05 V off. The measured values were interpolated or scaled from other doses, and the other elements and quantities are unchecked at this one. Measured with Dy alone, in other stacks: about −0.25 V from a 1 nm cap, of which an unknown share reached the interface (Van Elshocht et al., Journal of Vacuum Science and Technology B 27, 209, 2009). No measured shift was compared for In.", "limits": "There is no silicon channel, gate metal or fixed charge, and the layer was put at the interface by hand. The potentials have no explicit long-range electrostatics. PET-MAD's energies favour large dipoles more than r²SCAN's do, so it probably exaggerates differences between layers. The slab's free faces can set its gap. The melt's height is fixed by an assumed volume for each oxide, which the added thickness mostly repeats.", "note": "This is one small glass. Its step scatters from glass to glass by 0.6 to 1.2 V, depending on the layer, so only the mean of many is a prediction. A state's shares are as our DFT code divides it among the atoms, and another division would give other shares.", "caution": "Some of these results are doubtful; see the notes after them.", "zero_of_the_shifts": "The blank only adds HfO₂ to HfO₂, which should shift nothing, yet its vacuum step lies 0.21 ± 0.05 V from that of the stack with no layer, for an unknown cause. So the zero of these shifts is unsure by about that much, and those from the blank were mostly more negative than the measured ones. This layer's mean shift is negative from the blank and positive from the stack with no layer, so the calculation doesn't show which way it moves a threshold.", "threshold_shift_of_all_cells_V": {"mean": -0.118, "standard_error": 0.064, "cells": 128, "mean_from_the_stack_with_no_layer": 0.095}, "r2SCAN": {"vacuum_step_hafnia_less_silica_eV": -2.611, "slab_gap_eV": 3.486, "highest_filled_state_shares": {"O": 0.96, "Si": 0.04, "Hf": 0.0, "Dy": 0.0, "In": 0.0}, "lowest_empty_state_shares": {"O": 0.54, "Si": 0.02, "Hf": 0.15, "Dy": 0.03, "In": 0.26}, "threshold_shift_V": 0.746, "largest_force_left_eV_per_angstrom": 0.077, "dopants": {"Dy": {"effective_coordination_number": 5.12, "oxygen_bond_angstrom": 2.257, "share_of_its_oxygens_on_Si": 0.67, "share_of_its_oxygens_on_Hf": 0.44}, "In": {"effective_coordination_number": 4.2, "oxygen_bond_angstrom": 2.104, "share_of_its_oxygens_on_Si": 0.67, "share_of_its_oxygens_on_Hf": 0.44}}, "Si_O_Si_bridges": 40, "oxygens_on_one_Si": 16, "O_O_bonds": 0}, "structure_from_the_learned_potentials": {"cell_angstrom": [10.5, 10.5, 28.0], "elements": "O Si O O Si Si O O O O O Si O Si O Si O O Si O O O O Si Si O Si O Si O Si O O O Si Si O O Si O O O Si O Si O Si Si Si O O O Si Si O O O Si O O O O O O O Si O O O O O O O O O Hf Hf O O O O O O O O Hf O O O O O O O Hf O O O O O O Hf Hf O O O O Hf O Hf Hf O O O Hf Hf O O O O Hf O O O Hf O Hf O O O Hf Hf Hf O Hf O Hf O Hf Hf Hf Hf O O Hf Dy Dy In O O O In O O O", "tags": "1000001100100110001011011011110010101011100100010011000011100010000010102122111222221221122212122111122111111221111212211121222222222211112211111111111111", "positions_angstrom": [[8.275, 9.454, 9.814], [5.124, 1.172, 6.367], [5.323, 3.706, 8.705], [8.865, 1.651, 6.07], [7.66, 2.62, 6.589], [10.136, 1.412, 7.04], [2.56, 3.981, 17.991], [3.626, 0.408, 10.429], [8.237, 4.099, 6.336], [4.528, 6.225, 8.711], [0.315, 8.634, 12.414], [8.641, 9.618, 8.197], [7.549, 8.554, 5.345], [4.836, 1.466, 14.03], [4.427, 1.353, 12.493], [0.167, 6.698, 8.731], [8.772, 8.165, 7.495], [3.753, 8.69, 9.172], [2.781, 9.89, 9.525], [9.89, 0.076, 7.918], [9.002, 3.522, 10.569], [8.126, 9.94, 17.974], [0.75, 8.021, 7.935], [0.943, 7.846, 11.162], [5.02, 0.697, 11.154], [2.434, 0.303, 8.23], [7.071, 8.816, 10.77], [4.396, 4.512, 16.45], [2.06, 4.802, 11.093], [3.367, 4.516, 10.162], [5.025, 7.752, 8.755], [9.002, 6.321, 5.526], [5.965, 1.808, 10.429], [10.246, 2.674, 8.068], [7.469, 10.421, 14.449], [6.013, 2.256, 8.902], [1.874, 6.463, 11.314], [3.163, 4.462, 7.307], [10.315, 2.766, 9.851], [9.033, 2.958, 13.284], [5.999, 9.926, 11.306], [3.552, 1.296, 5.986], [1.809, 5.321, 7.005], [2.449, 4.2, 12.592], [9.44, 5.14, 6.555], [1.423, 5.681, 8.558], [2.34, 0.419, 6.621], [8.995, 4.151, 12.076], [8.935, 7.883, 5.886], [7.305, 10.165, 7.472], [1.618, 9.13, 10.351], [7.604, 4.952, 12.375], [4.047, 4.688, 8.699], [1.264, 8.144, 6.386], [5.156, 1.198, 8.005], [0.493, 4.634, 6.285], [6.226, 7.83, 9.811], [2.832, 4.981, 16.736], [10.484, 1.341, 10.6], [9.471, 5.82, 8.032], [0.996, 1.225, 6.215], [10.416, 8.448, 5.482], [10.284, 4.959, 12.593], [2.024, 6.709, 6.139], [6.22, 2.295, 5.877], [6.49, 9.203, 6.424], [7.465, 2.416, 8.193], [5.609, 8.139, 7.279], [10.269, 7.211, 10.186], [2.268, 9.375, 6.098], [0.982, 3.805, 10.352], [5.518, 10.246, 5.689], [4.547, 5.081, 22.605], [0.214, 7.063, 16.752], [7.032, 10.33, 20.837], [8.507, 3.331, 22.224], [9.822, 6.566, 18.404], [5.695, 8.573, 18.986], [5.262, 6.295, 13.47], [1.782, 3.327, 20.838], [4.55, 8.579, 22.602], [7.029, 3.332, 20.842], [9.754, 3.339, 20.637], [4.55, 1.58, 22.602], [2.482, 9.486, 15.659], [5.917, 5.081, 21.132], [4.507, 10.332, 20.645], [3.164, 8.746, 18.436], [5.505, 5.143, 18.874], [1.782, 6.827, 20.841], [2.107, 1.575, 22.652], [9.802, 1.582, 22.59], [8.917, 1.872, 18.179], [0.668, 5.078, 21.124], [8.422, 0.058, 13.203], [7.361, 8.582, 22.653], [2.106, 5.075, 22.654], [0.706, 1.578, 19.045], [5.626, 6.971, 16.892], [3.532, 1.646, 14.956], [1.771, 0.868, 15.609], [0.672, 8.576, 21.121], [4.503, 6.833, 20.646], [0.881, 1.208, 13.885], [5.573, 2.944, 14.141], [0.63, 2.676, 16.287], [7.161, 1.313, 17.5], [3.447, 1.477, 17.825], [6.879, 8.59, 17.095], [0.672, 1.577, 21.121], [7.362, 1.58, 22.652], [5.735, 1.547, 19.026], [7.477, 8.937, 15.19], [9.963, 0.018, 18.553], [4.468, 3.202, 18.251], [2.107, 8.578, 22.652], [0.306, 8.55, 18.927], [7.031, 6.83, 20.842], [1.784, 10.328, 20.836], [1.605, 8.438, 17.074], [0.505, 10.244, 16.907], [2.152, 4.841, 15.281], [9.8, 5.083, 22.598], [10.487, 3.26, 18.11], [9.802, 8.579, 22.593], [8.508, 6.829, 22.225], [4.502, 3.336, 20.647], [9.755, 6.831, 20.636], [7.36, 5.08, 22.655], [3.252, 3.326, 22.231], [8.508, 10.329, 22.222], [5.919, 1.58, 21.13], [9.758, 10.331, 20.636], [3.254, 10.326, 22.228], [7.925, 7.015, 17.89], [6.964, 5.233, 17.201], [5.875, 0.252, 14.242], [4.431, 7.012, 18.524], [3.254, 6.826, 22.231], [5.92, 8.581, 21.13], [4.353, 10.39, 18.534], [8.868, 4.662, 17.688], [0.495, 5.066, 19.021], [7.119, 6.542, 13.396], [0.733, 3.573, 13.992], [4.087, 4.639, 14.032], [10.303, 0.157, 12.32], [5.709, 10.312, 17.048], [2.824, 6.528, 17.299], [7.796, 1.214, 15.526], [7.533, 3.181, 14.626], [7.518, 7.946, 12.061], [6.416, 3.185, 17.153], [7.371, 5.224, 15.203]]}, "structure_after_r2SCAN": {"cell_angstrom": [10.5, 10.5, 28.0], "elements": "O Si O O Si Si O O O O O Si O Si O Si O O Si O O O O Si Si O Si O Si O Si O O O Si Si O O Si O O O Si O Si O Si Si Si O O O Si Si O O O Si O O O O O O O Si O O O O O O O O O Hf Hf O O O O O O O O Hf O O O O O O O Hf O O O O O O Hf Hf O O O O Hf O Hf Hf O O O Hf Hf O O O O Hf O O O Hf O Hf O O O Hf Hf Hf O Hf O Hf O Hf Hf Hf Hf O O Hf Dy Dy In O O O In O O O", "tags": "1000001100100110001011011011110010101011100100010011000011100010000010102122111222221221122212122111122111111221111212211121222222222211112211111111111111", "positions_angstrom": [[8.308, 9.481, 9.802], [5.124, 1.172, 6.367], [5.323, 3.706, 8.705], [8.865, 1.651, 6.07], [7.66, 2.62, 6.589], [10.136, 1.412, 7.04], [3.069, 3.995, 17.787], [3.62, 0.419, 10.418], [8.237, 4.099, 6.336], [4.528, 6.225, 8.711], [0.445, 8.566, 12.466], [8.641, 9.618, 8.197], [7.549, 8.554, 5.345], [5.125, 1.497, 13.908], [4.465, 1.29, 12.482], [0.167, 6.698, 8.731], [8.772, 8.165, 7.495], [3.753, 8.69, 9.172], [2.784, 9.895, 9.514], [9.89, 0.076, 7.918], [9.099, 3.501, 10.519], [8.686, 9.966, 17.665], [0.75, 8.021, 7.935], [1.006, 7.812, 11.162], [5.032, 0.679, 11.108], [2.434, 0.303, 8.23], [7.101, 8.839, 10.721], [4.841, 4.498, 16.182], [2.076, 4.804, 11.04], [3.41, 4.51, 10.158], [5.025, 7.752, 8.755], [9.002, 6.321, 5.526], [5.977, 1.812, 10.429], [10.246, 2.674, 8.068], [7.778, 10.446, 14.185], [6.013, 2.256, 8.902], [1.98, 6.474, 11.244], [3.163, 4.462, 7.307], [10.391, 2.752, 9.783], [9.264, 3.064, 13.227], [6.004, 9.914, 11.264], [3.552, 1.296, 5.986], [1.809, 5.321, 7.005], [2.574, 4.184, 12.501], [9.44, 5.14, 6.555], [1.423, 5.681, 8.558], [2.34, 0.419, 6.621], [9.184, 4.207, 11.98], [8.935, 7.883, 5.886], [7.305, 10.165, 7.472], [1.612, 9.165, 10.37], [7.83, 5.054, 12.278], [4.047, 4.688, 8.699], [1.264, 8.144, 6.386], [5.156, 1.198, 8.005], [0.493, 4.634, 6.285], [6.246, 7.835, 9.791], [3.295, 4.988, 16.51], [10.618, 1.316, 10.466], [9.471, 5.82, 8.032], [0.996, 1.225, 6.215], [10.416, 8.448, 5.482], [10.536, 4.983, 12.39], [2.024, 6.709, 6.139], [6.22, 2.295, 5.877], [6.49, 9.203, 6.424], [7.465, 2.416, 8.193], [5.609, 8.139, 7.279], [10.306, 7.204, 10.201], [2.268, 9.375, 6.098], [1.071, 3.771, 10.264], [5.518, 10.246, 5.689], [5.125, 5.123, 22.321], [0.739, 7.114, 16.443], [7.61, 10.372, 20.554], [9.085, 3.372, 21.94], [10.397, 6.632, 18.119], [6.242, 8.604, 18.724], [5.482, 6.305, 13.395], [2.36, 3.369, 20.555], [5.127, 8.621, 22.318], [7.607, 3.373, 20.558], [10.332, 3.381, 20.353], [5.128, 1.622, 22.318], [2.907, 9.504, 15.245], [6.495, 5.123, 20.848], [5.085, 10.374, 20.361], [3.728, 8.802, 18.063], [6.066, 5.168, 18.601], [2.36, 6.869, 20.557], [2.685, 1.617, 22.368], [10.38, 1.624, 22.307], [9.45, 1.896, 17.962], [1.246, 5.12, 20.84], [8.642, 0.11, 12.887], [7.939, 8.623, 22.369], [2.684, 5.117, 22.37], [1.259, 1.598, 18.774], [6.153, 7.004, 16.652], [3.906, 1.755, 14.932], [2.124, 0.87, 15.268], [1.249, 8.618, 20.837], [5.081, 6.874, 20.362], [1.175, 1.253, 13.615], [5.879, 2.963, 13.838], [1.056, 2.657, 16.07], [7.715, 1.326, 17.248], [3.98, 1.527, 17.692], [7.397, 8.627, 16.842], [1.25, 1.618, 20.837], [7.94, 1.621, 22.368], [6.316, 1.621, 18.745], [7.826, 8.938, 14.895], [10.508, 0.047, 18.282], [4.981, 3.243, 17.962], [2.685, 8.62, 22.368], [0.884, 8.578, 18.649], [7.609, 6.872, 20.558], [2.362, 10.37, 20.552], [2.15, 8.47, 16.716], [1.023, 10.252, 16.639], [2.516, 4.845, 15.12], [10.378, 5.124, 22.314], [11.016, 3.296, 17.898], [10.38, 8.621, 22.309], [9.086, 6.87, 21.941], [5.08, 3.378, 20.363], [10.332, 6.873, 20.352], [7.938, 5.122, 22.371], [3.83, 3.368, 21.947], [9.086, 10.371, 21.938], [6.497, 1.622, 20.846], [10.336, 10.373, 20.352], [3.832, 10.368, 21.944], [8.492, 7.082, 17.629], [7.535, 5.31, 17.001], [6.181, 0.301, 14.09], [4.954, 7.051, 18.246], [3.832, 6.868, 21.947], [6.498, 8.623, 20.846], [4.896, 10.434, 18.279], [9.423, 4.712, 17.462], [1.06, 5.133, 18.747], [7.328, 6.622, 13.323], [0.951, 3.603, 13.86], [4.335, 4.596, 13.752], [10.553, 0.098, 12.105], [6.239, 10.346, 16.806], [3.342, 6.54, 17.059], [8.216, 1.178, 15.274], [7.758, 3.238, 14.554], [7.64, 8.022, 11.996], [6.992, 3.217, 16.773], [7.818, 5.349, 15.03]]}, "notes_on_the_results": {"known_limit": "Where our DFT code holds a lanthanide's 4f shell in the core, it uses pslibrary's PAW files with an added f projector. That projector was set by agreement with VASP, so a repeat in VASP isn't wholly independent. "}, "run_times": ["melt and quench of 2 cells with the learned potential PET-MAD, 64 runs (154 atoms): 1,740 to 5,097 s each on 4 vCPUs (AMD EPYC, Intel Xeon).", "r²SCAN relaxation in our DFT code, 128 runs (154 atoms): 79 to 1,364 s each on 16 vCPUs (AMD EPYC, Intel Xeon).", "HSE06 single point in our DFT code, 4 runs (154 atoms): 399 to 471 s each on 16 vCPUs (AMD EPYC)."]}